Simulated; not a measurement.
{"formula": "MnAlCrO4", "space_group": "Imma", "property": "magnetic ground state among collinear orders", "method": {"name": "r²SCAN+U (U = 1.7 eV on Mn and 1 eV on Cr)", "program": "dft", "known_error": "On oxides and halides with a U in our tests, it told rightly whether a magnet has a net moment or is an antiferromagnet in 158 of 184, missed measured ordered moments by 0.3 μB on average, and gave an order to 10 of 11 that really have none. Its competing phases and elements may have used one too. Put on one zero, their energies agreed within 0.13 meV per atom in nine of ten, but about one magnetic run in fifty ended in another state."}, "notes": ["The moments are spins alone, and a site's is that within a sphere whose radius is about 0.4 of its atom's shortest bond.", "A label such as O1 counts that element's sites, in the structure's order.", "In our tests on oxides, the gap in r²SCAN with a U missed measured ones by 0.5 eV on average, and was about as often too wide as too narrow."], "caution": "Some of these results are doubtful; see the notes after them.", "values": {"magnetic_order": "ferrimagnetic", "kind_of_order_is_decided_in_this_method": false, "net_moment_μB_per_formula_unit": 2.0, "magnetisation_T": 0.32, "site_moments_μB": {"Mn": 4.02, "Cr": -2.43, "O1": 0.03, "O2": 0.03}, "list_of_orders": [{"order": "the ground state's order (spins opposed in none of the Cr–Cr pairs at 2.99 Å, all of the Cr–Mn pairs at 3.44 Å and none of the Mn–Mn pairs at 3.54 Å)", "energy_meV_per_magnetic_atom": -26}, {"order": "spins opposed in none of the Cr–Cr pairs at 2.99 Å, 2/3 of the Cr–Mn pairs at 3.44 Å and all of the Mn–Mn pairs at 3.54 Å", "energy_meV_per_magnetic_atom": -26}, {"order": "spins opposed in none of the Cr–Cr pairs at 2.99 Å, 2/3 of the Cr–Mn pairs at 3.44 Å and half of the Mn–Mn pairs at 3.54 Å", "energy_meV_per_magnetic_atom": -24}, {"order": "spins opposed in all of the Cr–Cr pairs at 2.99 Å, half of the Cr–Mn pairs at 3.44 Å and all of the Mn–Mn pairs at 3.54 Å", "energy_meV_per_magnetic_atom": -24}, {"order": "parallel spins", "energy_meV_per_magnetic_atom": 0}]}, "measured": ["Measured on MnCrAlO4 (spinel, Fd-3m): saturation moment per atom 0.179 μB (0 K)."], "structure": {"cell": {"a": 5.796, "b": 5.972, "c": 8.33}, "sites": [["Mn", "4e", 0, 0.25, 0.6295], ["Al", "4c", 0.25, 0.25, 0.25], ["Cr", "4a", 0, 0, 0], ["O", "8h", 0, 0.0374, 0.2394], ["O", "8i", 0.2263, 0.25, 0.0211]], "relaxed_in": "r²SCAN+U (U = 1.7 eV on Mn and 1 eV on Cr)", "starting_structure": "a guess, made by putting other elements into another crystal's structure, and relaxing or resizing it with learned potentials"}, "ground_state": {"method": "r²SCAN+U", "program": "dft", "energy_above_hull_meV_per_atom": 0}, "notes_on_the_results": {"notes": ["By their coarse meshes of k-points, the list's energies can be several meV off.", "The magnetic order is undecided, since the lowest states are too close to rank with confidence. One of them has opposed spins and no net moment, and the values are for another. Spins are parallel out to 2.99 Å, and opposed in all of the Cr–Mn pairs at 3.43 Å and in none of the Mn–Mn pairs at 3.53 Å.", "This is the lowest state found from 13 collinear starts. The list's distances and energies, per Mn or Cr atom, are from rougher runs with fewer k-points, on the structure relaxed from parallel spins. With the two compared states relaxed and with the full k-points, this state lies 27 meV per Mn or Cr atom below parallel spins. The gap depends on the order: in r²SCAN+U and on the same k-points, another state, with opposed spins and no net moment, has a gap that is 0.34 eV wider. The list leaves out further states, from −23 up.", "By our own fit to the orders' energies, the couplings compete. So a non-collinear order, which this search leaves out, may be lower."]}}